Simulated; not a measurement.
{"formula": "SrEuH2Cl2", "space_group": "P4mm", "property": "refractive index and optical absorption", "method": {"name": "r²SCAN by independent particles, moved to HSE06's gap, without excitons, local fields, phonons or spin–orbit coupling", "program": "dft", "known_error": "We have no test on magnets, and in our tests on 54 other crystals with direct gaps over 1.2 eV, it missed the refractive index measured below the gap by 3% on average."}, "notes": ["The onsets share the error of HSE06's gap. In our tests on three rock-salt chalcogenides of divalent europium, HSE06's gap was 1 to 1.5 eV narrower than the measured one, and we have no test on its other compounds.", "The remaining notes are on the crystal's structure and ground state.", "r²SCAN can make the volume of a compound of divalent Eu 5% too small.", "r²SCAN puts europium's filled 4f states too high, so the real gap may be much wider than r²SCAN's.", "r²SCAN can choose the wrong magnetic order, or give one to a crystal that really has none."], "caution": "Some of these results are doubtful; see the notes after them.", "structure": {"cell": {"a": 4.058, "c": 6.959}, "sites": [["Sr", "1a", 0, 0, 0], ["Eu", "1b", 0.5, 0.5, 0.4037], ["H", "2c", 0.5, 0, 0.2059], ["Cl", "1a", 0, 0, 0.5512], ["Cl", "1b", 0.5, 0.5, 0.8492]], "relaxed_in": "r²SCAN", "starting_structure": "a calculated one from the Open Quantum Materials Database"}, "values": {"refractive_index_at_long_wavelengths": 1.87, "electronic_permittivity": 3.48, "refractive_index_at_589_nm": 1.92, "refractive_index_at_589_nm_by_polarisation": {"across c": 1.93, "along c": 1.9}, "birefringence_at_long_wavelengths": 0.025, "birefringence_at_589_nm": 0.037, "abbe_number": null, "onset_of_direct_absorption_at_1_per_μm_eV": 2.79, "onset_above_band_gap_eV": 0.13, "onset_of_direct_absorption_at_10_per_μm_eV": 3.58, "direct_absorption_at_589_nm_per_μm": 0, "efficiency_of_an_ideal_solar_cell_0.5_μm_thick_by_direct_absorption_percent": 6.7}, "ground_state": {"method": "r²SCAN", "program": "dft", "energy_above_hull_meV_per_atom": 2, "magnetic_order": "ferromagnetic", "kind_of_order_is_decided_in_this_method": false}, "notes_on_the_results": {"notes": ["Every transition is moved up by 1.88 eV, which makes the least direct gap 2.71 eV, as in HSE06. The band gap in HSE06 is 2.66 eV, and without phonons nothing is absorbed between the two.", "The transition across r²SCAN's least direct gap, at Z, is weak: its Kane energy 2|p|²/m is 0.11 eV, as a mean over polarisations (0.16 across c and 0.00 along c). That is summed over the 2 transitions within about 0.03 eV of the lowest. No transition at that point up to 3.0 eV higher has a mean Kane energy of 1 eV.", "Some polarisation reaches 1 per μm at 2.75 eV, and at 3.31 eV all of them do, a spread of 0.56 eV. By axis, it is first reached at 2.75 eV across c and 3.31 eV along c.", "Up to 10 eV, the mean ε₂, smoothed by 0.1 eV, has peaks of 1.2 at 3.7 eV, 1.2 at 4.3 eV and 5.5 at 8.2 eV.", "The mean index rises by 0.0588 from 656 to 486 nm, for an Abbe number of 15.7, which doesn't count, since the crystal absorbs at or near those wavelengths.", "Sunlight (AM1.5G) offers 4.4 mA/cm² above the band gap of 2.66 eV, of which a film 500 nm thick on a mirror, with no reflection at its front, absorbs 3.1 by direct transitions. With only the radiative loss of a perfect absorber with that gap, a film's efficiency would be 6.7%. That is as uncertain as the absorption near the edge.", "The shift exceeds the gap that it corrects, so the strength of the absorption near the edge is uncertain. Where that absorption is strong, the index is uncertain too, even at long wavelengths. In a magnet one shift for all transitions is crude, and those within an ion's own shell, which colour many such crystals, are missing. r²SCAN misplaces the f levels of Eu, so the transitions from or to them are unreliable.", "The remaining notes are on the crystal's structure and ground state.", "The magnetic order is undecided, since the lowest states are too close to rank with confidence.", "The gap depends on the order: in r²SCAN and on the same k-points, another state, with opposed spins and no net moment, has a gap that is 0.07 eV wider."]}, "run_times": {"this_property": ["HSE06 single point with band energies (6 atoms, 75 k-points, bands at 7 k-points, spin-polarised): 11 s on 16 vCPUs (AMD EPYC).", "r²SCAN single point with independent-particle optics (6 atoms, 392 k-points, 196-point k-mesh for the optics, 66 bands, k·p interpolation between the k-points, spin-polarised): 36 s on 4 vCPUs (AMD EPYC).", "r²SCAN single point with independent-particle optics (6 atoms, 392 k-points, 1 k-point for the optics, 27 empty bands, spin-polarised): 28 s on 4 vCPUs (AMD EPYC).", "Together these used 7.2 vCPU-minutes."]}}